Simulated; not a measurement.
{"formula": "RbBiBr4", "space_group": "C2/c", "property": "spin–orbit splittings at the band edges", "method": {"name": "r²SCAN with spin–orbit coupling", "program": "dft", "known_error": "In our tests on 11 semiconductors with no atom heavier than tellurium, r²SCAN's split-off energies were typically 5% under the measured ones (in Carrier and Wei, arXiv:cond-mat/0403409), while its gaps are usually too narrow, and its spin splittings have had only one test against measurement (Sakano et al., arXiv:1205.3005)."}, "notes": ["The bands, and so the gap, were made self-consistent with spin–orbit coupling, with no atom moved.", "The crystal has an inversion, which with time reversal keeps every level twofold, so no band's spins are split.", "Coordinates of k are in the reciprocal axes of the conventional cell.", "The remaining notes are on the crystal's structure and ground state.", "Without spin–orbit coupling, the gap in r²SCAN+rVV10 of a compound of Pb, Bi or Po can be far wider than the real one, as it is in PbTe and Bi₂Te₃.", "With spin–orbit coupling a gap in r²SCAN+rVV10 is usually too narrow, so it needn't be nearer the real one than the gap without."], "caution": "The crystal's structure or ground state is in some doubt; see the notes after the results.", "structure": {"cell": {"a": 7.78, "b": 19.405, "c": 6.576, "beta": 107.85}, "sites": [["Rb", "4e", 0, 0.1859, 0.25], ["Bi", "4e", 0, 0.4295, 0.25], ["Br", "8f", 0.2231, 0.4518, 0.6809], ["Br", "8f", 0.2377, 0.33, 0.1946]], "relaxed_in": "r²SCAN+rVV10", "starting_structure": "a calculated one from the Alexandria database"}, "values": {"r²SCAN_gap_without_the_coupling_eV": 3.63, "r²SCAN_gap_with_the_coupling_eV": 2.54, "valence_top_at": "near k = (0.57, 0.01, −0.06)", "conduction_bottom_at": "near k = (0.06, 0.98, 0.04)", "valence_spin_splitting_meV": 0, "valence_spin_splitting_coefficient_α_eV_Å": 0, "conduction_spin_splitting_meV": 0, "conduction_spin_splitting_coefficient_α_eV_Å": 0}, "ground_state": {"method": "r²SCAN+rVV10", "program": "dft", "energy_above_hull_meV_per_atom": 40, "magnetic_order": "none"}, "notes_on_the_results": {"notes": ["Without the coupling, neither edge is a threefold level that lies clear of the other bands, so no split-off energy is given.", "The remaining notes are on the crystal's structure and ground state.", "The crystal's relaxation moved far from the starting structure."]}, "run_times": {"this_property": ["r²SCAN single point, 2 runs (12 atoms): 11 s (20 k-points) and 47 s (80 k-points) on 4 vCPUs (Intel Xeon).", "r²SCAN single point with band energies, 3 runs (12 atoms, 20 k-points): from 12 s (bands at 63 k-points) to 20 s (bands at 82 k-points) on 16 vCPUs, summing to 44 s.", "r²SCAN+SOC single point with band energies (12 atoms, 20 k-points, with a search for the band edges over many further k-points): 12 s on 16 vCPUs (AMD EPYC).", "Together these used 19 vCPU-minutes."]}}